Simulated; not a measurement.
{"formula": "Cs3Te2OF10", "space_group": "I4/mmm", "property": "band gap", "method": {"name": "HSE06, without phonons or spin–orbit coupling, but for the values that name the coupling", "program": "dft", "known_error": "We have no test on such magnets, and in our tests on 44 magnetic insulators of 3d metals HSE06 missed the measured gap by 0.7 eV on average."}, "notes": ["Whether the gap is direct is judged in the zone of the magnetic cell, which is twice as large as the crystal's primitive cell and folds its bands.", "That is with the moments along c, and is only an estimate, since a magnet's band edges may be other states in the two methods.", "The remaining notes are on the crystal's structure and ground state.", "r²SCAN can choose the wrong magnetic order, or give one to a crystal that really has none."], "caution": "The crystal's structure or ground state is in some doubt; see the notes after the results.", "structure": {"cell": {"a": 6.275, "c": 18.148}, "sites": [["Cs", "2a", 0, 0, 0], ["Cs", "4d", 0, 0.5, 0.25], ["Te", "4e", 0, 0, 0.3894], ["O", "2b", 0, 0, 0.5], ["F", "4e", 0, 0, 0.2768], ["F", "16m", 0.228, 0.228, 0.3768]], "relaxed_in": "r²SCAN", "starting_structure": "a calculated one, made by putting other elements into a structure from the Materials Project or the Crystallography Open Database and relaxing it with the learned potential PET-OMat"}, "values": {"band_gap_eV": 1.11, "gap_type": "indirect", "least_direct_gap_eV": 1.22, "band_gap_with_spin_orbit_eV": 1.11, "sizes_of_the_largest_moments_within_atomic_spheres_μB": {"O": 0.21}}, "ground_state": {"method": "r²SCAN", "program": "dft", "energy_above_hull_meV_per_atom": 87, "band_gap_eV": 0.44, "band_gap_with_spin_orbit_eV": 0.44, "magnetic_order": "antiferromagnetic"}, "notes_on_the_results": {"notes": ["Spin–orbit coupling doesn't change the gap in r²SCAN on this structure, and so is taken not to change HSE06's.", "The remaining notes are on the crystal's structure and ground state.", "By the formula's charges, its Te has a partly filled s shell, so in the real crystal those ions may split into two valences, and have no moments. In our tests the lowest forms of BaBiO₃, SrBiO₃ and BiO₂ had two Bi sites and no moments."]}, "run_times": {"this_property": ["HSE06 single point with band energies (32 atoms, 3×3×3 k-mesh, bands at 7 k-points, spin-polarised): 88 s on 32 vCPUs (Intel Xeon)."]}}